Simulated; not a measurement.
{"formula": "Zn2SnSe4", "space_group": "I-42m", "property": "spin–orbit splittings at the band edges", "method": {"name": "r²SCAN with spin–orbit coupling", "program": "dft", "known_error": "In our tests on 11 semiconductors with no atom heavier than tellurium, r²SCAN's split-off energies were typically 5% under the measured ones (in Carrier and Wei, arXiv:cond-mat/0403409), while its gaps are usually too narrow, and its spin splittings have had only one test against measurement (Sakano et al., arXiv:1205.3005)."}, "notes": ["The bands, and so the gap, were made self-consistent with spin–orbit coupling, with no atom moved.", "The remaining notes are on the crystal's structure and ground state.", "The gap in r²SCAN+rVV10 is typically 20 to 30% too narrow, by our tests.", "With spin–orbit coupling a gap in r²SCAN+rVV10 is usually too narrow, so it needn't be nearer the real one than the gap without."], "structure": {"cell": {"a": 5.627, "c": 11.143}, "sites": [["Zn", "4d", 0, 0.5, 0.25], ["Sn", "2a", 0, 0, 0], ["Se", "8i", 0.229, 0.229, 0.378]], "relaxed_in": "r²SCAN+rVV10", "starting_structure": "a calculated one, made by putting other elements into a structure from the Materials Project or the Crystallography Open Database and relaxing it with the learned potential PET-OMat"}, "values": {"r²SCAN_gap_without_the_coupling_eV": 1.46, "r²SCAN_gap_with_the_coupling_eV": 1.35, "valence_top_at": "Γ", "conduction_bottom_at": "Γ", "valence_split_off_energy_eV": 0.37, "valence_spin_splitting_meV": 0, "valence_spin_splitting_coefficient_α_eV_Å": 0.14, "conduction_spin_splitting_meV": 0, "conduction_spin_splitting_coefficient_α_eV_Å": 0.12}, "ground_state": {"method": "r²SCAN+rVV10", "program": "dft", "energy_above_hull_meV_per_atom": 25, "magnetic_order": "none"}, "notes_on_the_results": {"notes": ["Without the coupling, the valence edge at Γ has three levels within 46 meV. With it, the second pair of levels there lies 28 meV lower than the first, and the third 384 meV lower. That fits one threefold level which the crystal field has split, with a split-off energy of 369 meV, though the levels' orbitals weren't examined.", "Without the coupling, the conduction edge isn't a threefold level that lies clear of the other bands, so it gets no split-off energy.", "Spins at the valence edge: the band's two branches lie within 1 meV of each other. Near Γ they part by 2αk, with a linear coefficient α of 0.14 eV Å across [0 0 1] and next to nothing along it. The spins turn the opposite way to k as k goes round the point, in Dresselhaus's pattern. Their component along any one axis makes up at most 50% of their squared length, with each direction of k weighted by its splitting squared. Rashba's pattern makes up 0% of the spins' squared length, with the same weights.", "Spins at the conduction edge: the band's two branches lie within 1 meV of each other. Near Γ they part by 2αk, with a linear coefficient α of 0.12 eV Å across [0 0 1] and next to nothing along it. The spins turn the opposite way to k as k goes round the point, in Dresselhaus's pattern. Their component along any one axis makes up at most 50% of their squared length, with each direction of k weighted by its splitting squared. Rashba's pattern makes up 0% of the spins' squared length, with the same weights."]}, "run_times": {"this_property": ["r²SCAN single point, 2 runs (7 atoms): 9 s (75 k-points) and 17 s (245 k-points) on 4 vCPUs (AMD EPYC).", "r²SCAN single point with band energies, 2 runs (7 atoms, 75 k-points): 8 s (bands at 3 k-points) and 16 s (bands at 38 k-points) on 4 vCPUs (AMD EPYC).", "r²SCAN+SOC single point with band energies (7 atoms, 75 k-points, with a search for the band edges over many further k-points): 27 s on 16 vCPUs (AMD EPYC).", "Together these used 11 vCPU-minutes."]}}